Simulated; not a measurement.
{"formula": "Ni5CuAl2", "space_group": "I4/mmm", "property": "plasma frequency and Fermi velocity", "method": {"name": "r²SCAN", "program": "The DFT code and BoltzTraP2 26.3.1", "known_error": "In our tests on 28 metals, its plasma frequencies missed the measured ones by 13% in the median and were mostly too high, most of all in the magnets Fe and FeSn, at 1.7 and 2.6 times the measured."}, "notes": ["BoltzTraP2 interpolated the bands from 196 irreducible k-points. The sums over the Fermi surface are at 300 K, without spin–orbit coupling. The plasma frequency is Drude's, unscreened. All electrons are taken to have one mean free path λ, which isn't calculated. Correlations that make electrons heavier are left out.", "These are the figures of the magnetic order that is given, and can change much with that order."], "caution": "The crystal's structure or ground state is in some doubt; see the notes after the results.", "values": {"plasma_frequency_eV": 3.8, "rms_fermi_velocity_1e5_m_per_s": 3.61, "resistivity_times_mean_free_path_1e-16_ohm_m2": 13.7, "lowest_plasma_frequency_eV": 3.68, "highest_plasma_frequency_eV": 4.04, "resistivity_times_mean_free_path_along_best_axis_1e-16_ohm_m2": 13.6, "resistivity_times_mean_free_path_along_worst_axis_1e-16_ohm_m2": 13.9, "spin_polarisation_of_current_percent": -2}, "structure": {"cell": {"a": 5.064, "c": 6.911}, "sites": [["Ni", "2a", 0, 0, 0], ["Ni", "8f", 0.25, 0.25, 0.25], ["Cu", "2b", 0, 0, 0.5], ["Al", "4c", 0, 0.5, 0]], "relaxed_in": "r²SCAN", "starting_structure": "a calculated one from the Alexandria database"}, "ground_state": {"method": "r²SCAN", "program": "dft", "energy_above_hull_meV_per_atom": 7, "magnetic_order": "ferromagnetic"}, "notes_on_the_results": {"notes": ["The plasma frequency is 3.68 eV in the ab plane and 4.04 along c, with a root mean square of 3.80.", "The resistivity times λ is 13.6 × 10⁻¹⁶ Ω m² in the ab plane and 13.9 along c, with a harmonic mean of 13.7.", "The mean plasma frequency is 2.66 eV for the majority spin and 2.72 eV for the minority spin, which add in squares. In these sums the two spins have 0.12 and 0.35 states per eV and atom, with root-mean-square velocities of 5.08 and 2.98 × 10⁵ m/s. With one relaxation time, the current's spin polarisation is 2%, in favour of the minority spin.", "The remaining notes are on the crystal's structure and ground state.", "DFT often gives a metal weak moments that the real one lacks, so this one's may not be real."]}, "run_times": {"this_property": ["r²SCAN single point with band energies, 3 runs (8 atoms, 10×10×10 k-mesh, spin-polarised): from 10 s (bands at 102 k-points) to 18 s (bands at 196 k-points) on 16 vCPUs (AMD EPYC), summing to 43 s.", "BoltzTraP2, band interpolation and Boltzmann transport, 2 runs (8 atoms, 16 bands): 7 s (102 irreducible k-points) and 8 s (196 irreducible k-points) on 4 vCPUs (AMD EPYC).", "Together these used 12 vCPU-minutes."]}}